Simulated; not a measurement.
{"formula": "La2Pt4Ga3Bi", "space_group": "P-4m2", "property": "electric field gradients and quadrupole couplings", "method": {"name": "r²SCAN", "program": "dft", "known_error": "These runs use's own PAW data, which differ from the ground state's."}, "notes": ["Spin–orbit coupling is left out, which can move the gradients at and beside Pt and Bi. In our tests it moved some heavy elements' by next to nothing, and Bi's in Bi₂Se₃ by over half."], "structure": {"cell": {"a": 4.444, "c": 10.56}, "sites": [["La", "2g", 0, 0.5, 0.2373], ["Pt", "1a", 0, 0, 0], ["Pt", "1b", 0.5, 0.5, 0], ["Pt", "2g", 0, 0.5, 0.6509], ["Ga", "1c", 0.5, 0.5, 0.5], ["Ga", "2g", 0, 0.5, 0.8838], ["Bi", "1d", 0, 0, 0.5]], "relaxed_in": "r²SCAN", "starting_structure": "a calculated one from the Alexandria database"}, "values": {"sites": {"La": {"Vzz_1e21_V_per_m2": 6.7, "asymmetry": 0.58, "isotope": "139La", "quadrupole_coupling_size_MHz": 33.4, "highest_NQR_line_MHz": 6.9}, "Pt1": {"Vzz_1e21_V_per_m2": 13.9, "asymmetry": 0.0}, "Pt2": {"Vzz_1e21_V_per_m2": 14.0, "asymmetry": 0.0}, "Pt3": {"Vzz_1e21_V_per_m2": -9.64, "asymmetry": 0.42}, "Ga1": {"Vzz_1e21_V_per_m2": -6.34, "asymmetry": 0.0, "isotope": "69Ga", "quadrupole_coupling_size_MHz": 26.2, "highest_NQR_line_MHz": 13.1}, "Ga2": {"Vzz_1e21_V_per_m2": -4.08, "asymmetry": 0.0, "isotope": "69Ga", "quadrupole_coupling_size_MHz": 16.9, "highest_NQR_line_MHz": 8.43}, "Bi": {"Vzz_1e21_V_per_m2": -27.0, "asymmetry": 0.0, "Vzz_axis": "along c", "isotope": "209Bi", "quadrupole_coupling_size_MHz": 276, "highest_NQR_line_MHz": 46.0}}}, "ground_state": {"method": "r²SCAN", "program": "dft", "energy_above_hull_meV_per_atom": 69, "magnetic_order": "none"}, "notes_on_the_results": {"notes": ["The gradients are for atoms at rest. Vzz is the tensor's principal value of largest size. A coupling is the size of eQVzz/h, for the isotope's tabulated quadrupole moment Q (Stone, IAEA, INDC(NDS)-0833, 2021, and for Bi arXiv:2503.19488). A site's number counts its element's sites in the structure's order.", "By Löwdin's projections in the DFT code, Bi's p orbital along the axis of Vzz holds 1.17 electrons, and the two across it 1.03 each on average. These counts move charge from anions to cations, so they compare only between sites with like neighbours, and to about 0.03 electron. In our tests an imbalance of under 0.2 electron followed the gradient poorly.", "The gradient at Pt1, Pt2 and Pt3 is what is left of large parts that cancel.", "At La, Pt1, Pt2, Pt3, Ga1 and Ga2, a coarser mesh of k-points may change the gradient by up to a quarter, or by 0.04 × 10²¹ V/m² where it is small.", "We haven't compared a gradient at Pt1, Pt2 and Pt3 with measurement, so the known error doesn't cover it."]}, "run_times": {"this_property": ["r²SCAN single point with electric field gradients (10 atoms, 1,960 k-points): 1.9 min on 4 vCPUs (Intel Xeon).", "r²SCAN single point with electric field gradients on a coarser k-mesh as a check (10 atoms, 864 k-points): 86 s on 4 vCPUs (Intel Xeon).", "r²SCAN single point (10 atoms, 432 k-points): 42 s on 4 vCPUs (AMD EPYC).", "Together these used 16 vCPU-minutes."]}}